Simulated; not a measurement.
{"film": "amorphous In–Zn oxide (In:Zn = 1:2)", "defect": "one H in an oxygen vacancy", "method": "Plane-wave PAW DFT in VASP 6.6.1, with the potentials In_d, Ga_d_GW, Zn, O and H, at 450 eV, in a periodic amorphous cell of about 72 metal atoms, made self-consistent at the one k-point (¼, ¼, ¼). Each run begins with a rough one in PBEsol, which in a charged cell gives a BRMIX warning, as it starts from neutral atoms. Every run is a single point at a structure that r²SCAN relaxed in our DFT code, in a cell that a learned potential had quenched. A defect's structure is a minimum from a search about one site. It needn't be the lowest there, nor its charge the stable one. The cell has one defect for about 100 O, and a uniform background cancels any charge. Its O are matched to the perfect film's by the least movement, which also names any vacant site, and a distance from the defect is from the nearest of that site and its H. r²SCAN and LAK are meta-GGAs, and HSE06 is a screened hybrid. A hyperfine coupling, as ESR or ENDOR sees it, is between the cell's one unpaired electron and a nucleus, with the atoms at rest, scalar relativity and no spin–orbit coupling. It has an isotropic (Fermi contact) part and a dipolar one, and its principal values include both. The core's polarisation is included for O, and left out for the metals. The nuclear g-factors are 5.586 for ¹H, −0.758 for ¹⁷O, 1.231 for ¹¹⁵In, 1.344 for ⁶⁹Ga and 0.350 for ⁶⁷Zn, from PySCF's table. An atom's spin is that within its own sphere, so the atoms' spins add up to less than one, and H's small sphere holds only about 37% of a neutral H atom's. The spread is the share of the atoms over which the spin lies, by the participation ratio of their spins' sizes. The pattern's standard deviation is that in field of all the ESR lines together, resolved splittings included, from the couplings of all the cell's In, Ga and H, taken as those isotopes, over all directions, at a g of 2 and in a much greater field. It isn't one line's width, and where one nucleus gives most of it, ESR may see separate lines. In, Ga and Zn count as bonded to O within 2.65, 2.35 and 2.5 Å, and to H within 2.45, 2.2 and 2.25, and H to O within 1.3. Sites with no such form, which can be most of them, give no value. Two sites that lead to one form count once, and a quantity is over those that have it in all its methods.", "film's_making": "The film is modelled by 7 cubic, periodic and stoichiometric cells of 156 atoms, with no surface and no hydrogen of their own. A learned potential cooled each from a melt, at 10 K/ps from 1,900 to 700 K, at no pressure. 1 more of this film's cells was dropped for beginning to crystallise. r²SCAN relaxed the cells to zero pressure, though a cube keeps a shear stress of about 1 GPa, and aged them: it put a vacancy (neutral, and +2) or a proton at each O, or a hydride beside each metal atom, relaxed, undid that and relaxed again, and kept any form that was over 0.04 eV lower with no O–O or metal–metal bond. A wider search can still find lower ones. A sputtered or ALD film isn't made so, and its structure may differ.", "known_errors": "Such a form is almost never the stable one, and many sites have none. Of about 2,100, 99% lay over the mean of the two neighbouring charges in HSE06, and a neutral H atom by 1.7 to 3.2 eV. In eight small radicals in r²SCAN, each element's largest principal values were on average within 3% of those of PySCF with all electrons. In another, whose spin lies in a p orbital of O, r²SCAN's isotropic part there was 50% too large, and HSE06's 4%. At a Zn with spin in its d shell, the core's term that is left out can exceed the isotropic coupling. In six defects' cells in r²SCAN, four k-points moved the largest isotropic coupling by at most 3%, though in three the gap closed, so a larger cell, which wasn't tried, might not hold the electron so. LAK's and HSE06's values are at r²SCAN's structure, and would differ at their own. No second code has repeated a film.", "lab_check": "Against the largest principal values at ten nuclei, of interstitial Zn in ZnSe, H in CaF₂, muonium in MgO and the radicals ZnH, GaO and InO, HSE06's median miss was 5%, with eight within 30%, which passes our bars of 15% and three quarters. r²SCAN's was 5%, and LAK's 6%. But the only Ga and In among them, in GaO and InO, were 46 and 68% too small in HSE06, 30 and 44% in r²SCAN, and 10 and 12% in LAK. We found no measured coupling of a vacancy, or in a film.", "summary_of": "Hyperfine couplings", "density_g/cm³": 6.17, "cells": 7, "the standard deviation of the whole ESR pattern at charge 0 (with one electron trapped on metals), in mT": {"values": 9, "how_many_of_those_are_of_a_form_that": {"is shallow in r²SCAN, and may ionise in a larger cell": 6, "lies over another that a wider search found at its site": 3}, "mean": {"r²SCAN": 184.2, "LAK": 189.9, "HSE06": 205.1}, "standard_deviation": {"r²SCAN": 173.1, "LAK": 189.3, "HSE06": 190.6}, "least": {"r²SCAN": 6.8, "LAK": 4.9, "HSE06": 4.9}}, "¹H's isotropic coupling at an H that isn't a hydroxyl's at charge 0 (with one electron trapped on metals), in MHz": {"values": 9, "how_many_of_those_are_of_a_form_that": {"is shallow in r²SCAN, and may ionise in a larger cell": 6, "lies over another that a wider search found at its site": 3}, "mean": {"r²SCAN": 34, "LAK": 29, "HSE06": 26}, "standard_deviation": {"r²SCAN": 40, "LAK": 33, "HSE06": 29}, "least": {"r²SCAN": 9, "LAK": 9, "HSE06": 7}, "most": {"r²SCAN": 138, "LAK": 112, "HSE06": 101}}, "¹¹⁵In's isotropic coupling at the metal with the most spin at charge 0 (with one electron trapped on metals), in MHz": {"values": 6, "how_many_of_those_are_of_a_form_that": {"is shallow in r²SCAN, and may ionise in a larger cell": 3, "lies over another that a wider search found at its site": 2}, "standard_deviation": {"r²SCAN": 1439, "LAK": 1642, "HSE06": 1528}, "least": {"r²SCAN": 1425, "LAK": 1456, "HSE06": 1589}, "most": {"r²SCAN": 5342, "LAK": 5873, "HSE06": 5795}}}